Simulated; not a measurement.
{"title": "Selective deposition: HfCl₄ [hafnium tetrachloride] on a layer of the inhibitor C₆H₆ [benzene] on bare Ru(0001)", "layer": {"each_molecule_binds_by": "C₆H₆ → C₆H₆*", "molecules_in_the_full_cell": 4, "molecules_per_nm2": 2.5, "note": "The layer is taken as given here, whether or not it would form and last at a process's temperature."}, "notation": "A star marks what is bound to the surface, and an inhibitor's group is written as its formula in square brackets.", "series": [{"series": "Selective deposition: HfCl₄ [hafnium tetrachloride] on a layer of C₆H₆ [benzene] on each surface", "what_changes": "the surface"}, {"series": "Selective deposition: each precursor on a layer of C₆H₆ [benzene] on bare Ru(0001)", "what_changes": "the precursor"}, {"series": "Selective deposition: HfCl₄ [hafnium tetrachloride] on a layer of each inhibitor on bare Ru(0001)", "what_changes": "the inhibitor"}], "method": {"slab": "The slab was cut from the bulk crystal, with 4 atomic layers. The lowest 2 are held at the bulk's places. Its pattern was then repeated in a wider cell. Learned potentials proposed the layer's packing. For this record DFT relaxed all but the 50 held atoms of the slab's 148 (Ru₁₀₀C₂₄H₂₄), in a periodic cell of 13.49 by 13.49 Å at 120° (1.57 nm²) that is 27.5 Å high. Those atoms and that height are the full layer's.", "dft": "Plane-wave PAW DFT, with a cutoff of 510 eV (around which the plane waves fade out), a 2×2 mesh of k-points shifted from Γ by 0.5 and 0.5 of a step, Gaussian smearing of 0.2 eV and a dipole correction. Each gas is one molecule in a box, at the same cutoff. Structures were converged on r²SCAN+rVV10's own forces, to 0.05 eV/Å, or at worst 0.1, unless a doubt says otherwise, by our optimiser, in which a learned potential only chooses the next point. Each energy is then a single point with a search for lower electronic states, magnetic ones included. The values in optB88-vdW and rev-vdW-DF2 are such single points on r²SCAN+rVV10's structures, and not those methods' own minima or saddles.", "search": "The structures were proposed by the potential PET-MAD (PET-MAD-S 1.6, learned from r²SCAN without spin), with D3(BJ) added. For binding, the whole precursor was dropped on the layer from up to 32 starts, and the lowest were briefly annealed with the layer. A reaction's own start counts as bound too, unless the potential's way in to it has a hump that would hinder it. A lower start behind such a hump is noted, or listed as a reaction if it binds by over 1.8 eV. Each search's energies count from the lowest, in DFT, of a few forms of the layer alone, among them any lower one that it had itself made. These reactions were searched, unless a note says otherwise: the sort that is fastest on the clean face and up to two others, at the roomiest places that the layer leaves, and the likeliest of a few sorts of attack on the inhibitor. For each, the precursor was lowered into the layer from up to 32 starts, held with its bonds half made, and annealed. The lowest structures were climbed to saddles, or scanned along those bonds. Where the top was low, the precursor was also drawn back out by stages, to look for a higher point on its way in. DFT then converged the best path's top and its products, but didn't follow the path between them. A saddle has a negative curvature in DFT along the reacting bonds, and may have soft unstable motions besides. Where none was reached, the top is a structure that springs held, without the springs' energy, which can lie above or below the true saddle. Where the way in has a top too, the values are for the one whose free energy at 500 K is estimated to be higher, and each rate takes whichever is higher by its own method and temperature. A second learned potential also annealed some of the best structures, and its structure is used where DFT found that clearly lower. A lower pose or path, or another reaction altogether, may exist.", "states": "All of these are r²SCAN+rVV10's, unless a key names another method. An atom's number is its place in the cell, and a bonded neighbour is any atom within about 1.3 times the sum of the covalent radii, which at a saddle can be a mere contact. Energies count from the surface before the step, with any arriving gas far away. The dipole is the whole cell's, and is positive where its positive end is on top. The room above a site is the mean distance to the inhibitors' nearest heavy atom from points 1.5, 3 and 4.5 Å above it, each counted up to 6 Å. Positions are those of the precursor and the atoms that hold it, with the vacuum along +z.", "rates": "Rates are by transition-state theory, from each named method's energies on r²SCAN+rVV10's structures, with a value for each temperature. The spread is the range of the methods' logarithms. rev-vdW-DF2 and optB88-vdW are close kin, so their agreement shows little. Gases are ideal, with their translation, rigid rotation, symmetry number and spin. Vibrations from the clean face are r²SCAN+rVV10's harmonic ones for the same sort of state without the inhibitor, so they leave out any entropy that crowding takes. Estimated vibrations come from a rule of ours, which turns a gas's rigid motions into soft vibrations and is fitted to calculated ones, so their prefactors are only typical ones. On 919 calculated states, most of them outside that fit, it misses the free energy's thermal part by 12% on average (about 13-fold in a rate at 280 °C), and by far more with bulky ligands, so it's shifted to match a like calculated state where there is one. Every site is taken to cover 0.2 nm², to match the calculated one, to ignore its neighbours and to trap each molecule that strikes it while it's empty. Desorption follows from that by detailed balance. “At once” marks a constant over kT/h, about 10¹³ s⁻¹, where this theory fails and no spread is given. A reaction's rate is how fast an unreacted site is converted for good, if that were its only reaction. A product can fall back until its by-product leaves, or until a further step uses it up, which is assumed to take a second. Only the time that a site spends unreacted is counted, so a rate can exceed that step's. The rate includes the wait for a molecule, so it can't exceed the collisions, and methods that all reach that limit may still differ on the barrier. Tunnelling, other conformers and a weakly bound molecule's free gliding are left out, so the spread isn't the whole error. These are single steps on an ideal face, and not rates of growth."}, "known_errors": ["This method's transition states missed our check against measurements: r²SCAN+rVV10 put 18 of 19, mostly of small molecules on silicon and metals, lower against the gas than experiments do, and was off by 0.38 eV on average (76% of their mean size, or 3.7 decades in a rate at 250 °C), and rev-vdW-DF2 by 0.30 eV (59%). A second check judged r²SCAN+rVV10's mean errors by pass marks that we fixed beforehand. Its measurements are mostly of small molecules, and its desorptions mostly of weakly bound ones, near 200 K. The 55 free-energy barriers to desorption from metals were 22% off, mostly too high, which passes, but is no better than guessing one value for all (rev-vdW-DF2 was 30% off, mostly too low, and misses). Without Au and Ag r²SCAN+rVV10's error is 32%, which would miss. The 31 on bare oxides and graphite were 18% off, which passes (rev-vdW-DF2 was 29% off, and misses). The 20 prefactors of desorption were 1.5 decades off, mostly too high, which only just passes, but is no better than guessing one value for all. The 16 free-energy barriers to a first reaction on metals were 26% off, mostly too low, which misses (rev-vdW-DF2 was 26% off, mostly too low, and misses). The 14 free-energy barriers to a layer's decomposition on metals were 51% off, mostly too high, which misses, and is no better than guessing one value for all (rev-vdW-DF2 was 50% off, and misses). The worst was four times too high, in a perfect layer that left its fragments no free site, and 3 more layers gave no value. The 10 chances that a precursor reacts at a collision were 4.2 decades off, too high in 8, which misses, and is no better than guessing one value for all (rev-vdW-DF2 was 4.0 decades off, too high in 8, and misses). About half of those references are our estimates from the dose that saturates a face, whereas the calculation is for its best site. The 12 chances that H₂ or CH₄ reacts at a collision with a metal were 1.6 decades off, too high in 12, which passes (rev-vdW-DF2 was 1.0 decades off, too high in 10, and passes). The 43 full layers' densities were 27% off, which misses. On metals the outcome was right for 42 of 43 molecules that react on heating, and 18 of 27 that leave whole, which misses. Another 5 of its slowest cases hadn't ended. No rate was checked for a precursor of Mo, Ru or Hf, on a native oxide, or for any precursor on a layer.", "The layer is one packing in a small periodic cell, on an ideal slab, and a missing molecule repeats in every cell. A real layer has a range of gaps, and boundaries and dirt, and can spread aside to make room. A co-reactant can also change it, as by hydrolysing a silane's remaining ligands. So these numbers don't say whether a real film grows. No barrier in a layer has been checked against a measurement.", "Forty cases on layers were searched again, from another seed and with twice the effort. In r²SCAN+rVV10, 76 bound states moved by 0.06 eV on average (5% of the binding), and three were lower by 0.2 to 0.9 eV. 126 reactions' tops moved by 0.15 eV (13% of their mean distance from the gas's level): 12 were lower by 0.2 to 1.3 eV, and 14 higher by 0.2 to 1.0. So the fastest rate at 250 °C moved over a hundredfold on 17 of 75 faces. Both searches share their potentials and their rules for sites, and can miss the same path.", "Outside the rates, energies are electronic ones, extrapolated to no smearing, with no zero-point, thermal or entropy terms and no spin–orbit coupling. They hold for this slab and coverage, and the slab's size wasn't varied for this case.", "These are calculated steps on ideal slabs, and no forecast of whether or where a film grows, even where the methods agree. A rule that we built on such steps called 22 of 50 published cases of selective deposition rightly (44%), where always saying “no selectivity” gets 25."], "on_the_full_layer": {"the_layer_alone": {"room_above_the_roomiest_site_Å": 2.6, "work_function_eV": 3.48, "dipole_e_Å": 1.42}, "binding": {"value": {"quantity": "adsorption energy of the whole precursor, which is negative where it binds", "eV": {"r²SCAN+rVV10": -0.58, "optB88-vdW": -0.6, "rev-vdW-DF2": -0.44}, "agreement": "The slab's 3 methods with dispersion agree on the sign, and span 0.16 eV, or 28% of r²SCAN+rVV10's value."}, "held_by": "no bond or hydrogen bond, going by distances", "shortest_distances_Å": {"its Hf to an inhibitor's C": 2.94}, "height_of_its_Hf_above_the_undisturbed_layer's_highest_heavy_atom_Å": 2.9, "bader_charge_of_the_bound_molecule_e": -0.07}, "reactions": [{"sort": "scission of its Hf–Cl bond", "equation": "HfCl₄ → HfCl₃* + Cl*", "outcome": "DFT converged a saddle, which in the learned potential leads from the whole precursor to the products.", "doubts": ["Some of these results are doubtful; see the notes after them."], "values": [{"quantity": "energy of the saddle, from the layer and the gas apart", "eV": {"r²SCAN+rVV10": 0.06, "optB88-vdW": 0.43, "rev-vdW-DF2": 0.41}, "agreement": "The slab's 3 methods with dispersion agree on the sign, and span 0.37 eV, about a value near zero."}, {"quantity": "barrier, from the bound precursor to the saddle", "eV": {"r²SCAN+rVV10": 0.64, "optB88-vdW": 1.03, "rev-vdW-DF2": 0.85}, "agreement": "The slab's 3 methods with dispersion span 0.39 eV, or 61% of r²SCAN+rVV10's value."}, {"quantity": "that top less the same reaction's on the clean face, each from its own reactants apart, in its own cell and at its own best site, which needn't be the same one", "eV": {"r²SCAN+rVV10": 2.88, "optB88-vdW": 2.68, "rev-vdW-DF2": 2.73}, "agreement": "The slab's 3 methods with dispersion agree on the sign, and span 0.20 eV, or 7% of r²SCAN+rVV10's value."}, {"quantity": "reaction energy with all the products on the surface, from the layer and the gas apart", "eV": {"r²SCAN+rVV10": -0.47, "optB88-vdW": 0.04, "rev-vdW-DF2": -0.03}, "agreement": "The slab's 3 methods with dispersion disagree on the sign, and span 0.51 eV, or 109% of r²SCAN+rVV10's value."}], "states": [{"state": "the reaction's top", "energy_eV": 0.06, "lengths_Å": {"Hf149–Cl150": 3.59, "Cl150–Ru76": 2.53}, "height_of_its_Hf_above_the_undisturbed_layer's_highest_heavy_atom_Å": 2.0, "bonded_neighbours_Å": {"Ru76": "Cl150 2.53, 9 Ru at 2.56 to 2.71", "Hf149": "C113 2.32, C114 2.32, Cl151 2.32, Cl153 2.33, Cl152 2.33", "Cl150": "Ru80 2.53, Ru76 2.53, Ru96 2.77"}, "bader_charges_e": {"Ru76": 0.09, "Hf149": 2.32, "Cl150": -0.59}, "work_function_eV": 4.0, "dipole_e_Å": 0.96}, {"state": "the products on the surface", "energy_eV": -0.47, "lengths_Å": {"Hf149–Cl150": 5.03, "Cl150–Ru76": 2.49}, "height_of_its_Hf_above_the_undisturbed_layer's_highest_heavy_atom_Å": 1.9, "bonded_neighbours_Å": {"Ru76": "Cl150 2.49, 9 Ru at 2.54 to 2.75", "Hf149": "Cl152 2.35, Cl153 2.35, Cl151 2.36, C116 2.47, C114 2.47, C113 2.48, C115 2.50, C118 2.55, C117 2.55", "Cl150": "Ru76 2.49, Ru96 2.50, Ru80 2.61"}, "bader_charges_e": {"Ru76": 0.11, "Hf149": 2.34, "Cl150": -0.56}, "work_function_eV": 4.39, "dipole_e_Å": 0.62}], "positions_Å": {"the reaction's top": "Ru76 12.14 0.78 12.27; Ru80 14.81 0.77 12.26; Ru96 13.50 -1.57 12.27; C113 14.19 3.30 14.36; C114 12.70 3.29 14.35; Hf149 13.43 3.11 16.54; Cl150 13.48 0.26 14.35; Cl151 13.43 5.06 17.79; Cl152 11.56 1.91 17.24; Cl153 15.30 1.92 17.28"}, "notes_on_the_results": {"doubts": ["The search moved inhibitors by up to 1.5 Å across the face, and the energies include that. No barrier to those moves was calculated, so the layer may block more than this shows."]}}], "not_searched": ["No attack on the inhibitor was searched, since none of the usual sorts suits it and this precursor."], "rates": {"celsius": [150, 250, 350], "gas_pressure_Pa": 10, "log10_collisions_with_a_site_per_second": [4.2, 4.1, 4.1], "the_whole_molecule": {"vibrations": "estimated", "entropy_of_adsorption_J_per_mol_K_at_250_C_and_1_bar": -164, "desorption": {"log10_prefactor_per_second_at_250_C": 16.5, "arrhenius_activation_energy_eV_at_250_C": {"r²SCAN+rVV10": 0.47, "optB88-vdW": 0.49}, "log10_rate_constant_per_second": {"r²SCAN+rVV10": [10.9, 12.0, 12.7], "rev-vdW-DF2": [12.6, "at once", "at once"], "optB88-vdW": [10.6, 11.8, 12.5], "spread": [2.0, null, null]}}, "log10_share_of_sites_taken_if_it_did_not_react": {"r²SCAN+rVV10": [-6.8, -7.9, -8.6], "rev-vdW-DF2": [-8.4, -9.2, -9.8], "optB88-vdW": [-6.5, -7.7, -8.4], "spread": [1.9, 1.5, 1.4]}}, "reactions": [{"equation": "HfCl₄ → HfCl₃* + Cl*", "note": "By r²SCAN+rVV10 at 150 °C its product mostly falls back, so its rate rests on the assumed further step, and would be higher if that is quicker.", "vibrations": "from the clean face and estimated", "over_its_transition_state_from_the_bound_molecule": {"log10_prefactor_per_second_at_250_C": 12.0, "arrhenius_activation_energy_eV_at_250_C": {"r²SCAN+rVV10": 0.63, "rev-vdW-DF2": 0.84, "optB88-vdW": 1.03}, "log10_rate_constant_per_second": {"r²SCAN+rVV10": [4.5, 5.9, 6.9], "rev-vdW-DF2": [2.0, 3.9, 5.2], "optB88-vdW": [-0.2, 2.1, 3.7], "spread": [4.7, 3.8, 3.2]}}, "log10_reverse_rate_constant_per_second": {"r²SCAN+rVV10": [6.3, 7.5, 8.3], "rev-vdW-DF2": [7.2, 8.2, 8.9], "optB88-vdW": [7.8, 8.7, 9.3], "spread": [1.5, 1.2, 1.0]}, "log10_rate_of_first_reaching_its_product_per_site_per_second": {"r²SCAN+rVV10": [-2.3, -2.0, -1.7], "rev-vdW-DF2": [-6.5, -5.4, -4.6], "optB88-vdW": [-6.7, -5.6, -4.8], "spread": [4.4, 3.6, 3.1]}, "log10_rate_per_site_per_second": {"r²SCAN+rVV10": [-8.5, -9.4, -10.0], "rev-vdW-DF2": [-13.7, -13.6, -13.5], "optB88-vdW": [-14.5, -14.3, -14.1], "spread": [6.0, 4.9, 4.1]}}]}}, "on_the_layer_with_one_molecule_missing": {"the_layer_alone": {"room_above_the_roomiest_site_Å": 3.2, "work_function_eV": 3.46, "dipole_e_Å": 1.46}, "binding": {"doubts": ["Some of these results are doubtful; see the notes after them."], "value": {"quantity": "adsorption energy of the whole precursor, which is negative where it binds", "eV": {"r²SCAN+rVV10": -2.8, "optB88-vdW": -2.38, "rev-vdW-DF2": -2.31}, "agreement": "The slab's 3 methods with dispersion agree on the sign, and span 0.49 eV, or 17% of r²SCAN+rVV10's value."}, "held_by": "bonding of its Hf to the face's Ru and bonding of its Cl to the face's Ru", "shortest_distances_Å": {"its Cl to the face's Ru": 2.51, "its Hf to the face's Ru": 2.55}, "height_of_its_Hf_above_the_undisturbed_layer's_highest_heavy_atom_Å": 0.2, "bader_charge_of_the_bound_molecule_e": -0.5, "notes_on_the_results": {"doubts": ["The search moved inhibitors by up to 1.9 Å across the face, and the energies include that. No barrier to those moves was calculated, so the layer may block more than this shows."]}}, "reactions": [{"sort": "scission of its Hf–Cl bond", "equation": "HfCl₄ → HfCl₃* + Cl*", "outcome": "Its products lie above any top that was found, so it rises to them.", "doubts": ["Some of these results are doubtful; see the notes after them."], "values": [{"quantity": "reaction energy with all the products on the surface, from the layer and the gas apart", "eV": {"r²SCAN+rVV10": -2.34, "optB88-vdW": -1.97, "rev-vdW-DF2": -1.94}, "agreement": "The slab's 3 methods with dispersion agree on the sign, and span 0.40 eV, or 17% of r²SCAN+rVV10's value."}], "states": [{"state": "the products on the surface", "energy_eV": -2.34, "lengths_Å": {"Hf137–Cl139": 3.09, "Hf137–Ru83": 2.62, "Cl139–Ru83": 2.47}, "height_of_its_Hf_above_the_undisturbed_layer's_highest_heavy_atom_Å": 0.1, "bonded_neighbours_Å": {"Ru83": "Cl139 2.47, Hf137 2.62, 9 Ru at 2.64 to 2.79", "Hf137": "Cl140 2.41, Cl141 2.42, Cl138 2.55, Cl139 3.09, Ru82 2.61, Ru83 2.62, Ru78 3.13, Ru87 3.29", "Cl139": "Ru83 2.47, Ru84 2.48, Ru88 2.57, Hf137 3.09"}, "bader_charges_e": {"Ru83": -0.19, "Hf137": 2.0, "Cl139": -0.55}, "work_function_eV": 4.15, "dipole_e_Å": 0.83}], "positions_Å": {"the products on the surface": "Ru77 9.40 0.82 12.32; Ru83 5.37 3.07 12.43; Ru84 2.72 3.08 12.27; Ru87 6.79 5.44 12.38; Ru88 4.04 5.39 12.30; Hf137 6.91 2.97 14.54; Cl138 8.49 0.98 14.72; Cl139 3.94 3.79 14.31; Cl140 5.94 2.07 16.56; Cl141 7.13 5.33 15.04"}, "notes_on_the_results": {"doubts": ["The search moved inhibitors by up to 2.3 Å across the face, and the energies include that. No barrier to those moves was calculated, so the layer may block more than this shows."]}}, {"sort": "the reaction of a pose as DFT relaxed it", "equation": "HfCl₄ → its products* (Hf–Cl parted)", "outcome": "A pose that the learned potential had reached from the gas, with springs keeping the precursor whole, reacted as DFT relaxed it. No barrier before that pose was searched for.", "values": [{"quantity": "reaction energy with all the products on the surface, from the layer and the gas apart", "eV": {"r²SCAN+rVV10": -2.34, "optB88-vdW": -1.98, "rev-vdW-DF2": -1.94}, "agreement": "The slab's 3 methods with dispersion agree on the sign, and span 0.40 eV, or 17% of r²SCAN+rVV10's value."}], "states": [{"state": "the products on the surface", "energy_eV": -2.34, "height_of_its_Hf_above_the_undisturbed_layer's_highest_heavy_atom_Å": 0.1, "bonded_neighbours_Å": {"Hf137": "Cl140 2.41, Cl141 2.42, Cl138 2.54, Cl139 3.12, Ru82 2.61, Ru83 2.63, Ru78 3.13, Ru87 3.31"}, "bader_charges_e": {"Hf137": 2.0}, "work_function_eV": 4.15, "dipole_e_Å": 0.83}]}], "not_searched": ["No further reaction was searched, since in the learned potential the precursor reacts freely with the face itself."], "rates": {"celsius": [150, 250, 350], "gas_pressure_Pa": 10, "log10_collisions_with_a_site_per_second": [4.2, 4.1, 4.1], "the_whole_molecule": {"vibrations": "estimated", "entropy_of_adsorption_J_per_mol_K_at_250_C_and_1_bar": -174, "desorption": {"log10_prefactor_per_second_at_250_C": 17.0, "arrhenius_activation_energy_eV_at_250_C": {"r²SCAN+rVV10": 2.69, "rev-vdW-DF2": 2.2, "optB88-vdW": 2.27}, "log10_rate_constant_per_second": {"r²SCAN+rVV10": [-15.1, -9.0, -4.8], "rev-vdW-DF2": [-9.3, -4.2, -0.8], "optB88-vdW": [-10.1, -4.9, -1.4], "spread": [5.8, 4.8, 4.0]}}, "log10_share_of_sites_taken_if_it_did_not_react": {"r²SCAN+rVV10": [0.0, 0.0, 0.0], "rev-vdW-DF2": [0.0, 0.0, 0.0], "optB88-vdW": [0.0, 0.0, 0.0], "spread": [0.0, 0.0, 0.0]}}, "reactions": [{"equation": "HfCl₄ → HfCl₃* + Cl*", "note": "Its energy rises all the way to its products, with no transition state. By r²SCAN+rVV10 at 150 °C its product mostly falls back, so its rate rests on the assumed further step, and would be higher if that is quicker, as when its parts move apart on the metal or one of them desorbs.", "vibrations": "from the clean face and estimated", "log10_rate_of_first_reaching_its_product_per_site_per_second": {"r²SCAN+rVV10": [4.2, 4.1, 4.1], "rev-vdW-DF2": [4.2, 4.1, 4.1], "optB88-vdW": [4.2, 4.1, 4.1], "spread": [0.0, 0.0, 0.0]}, "log10_rate_per_site_per_second_if_it_were_the_only_reaction": {"r²SCAN+rVV10": [-5.5, -4.4, -3.7], "rev-vdW-DF2": [-4.4, -3.6, -3.0], "optB88-vdW": [-4.8, -3.9, -3.3], "spread": [1.1, 0.8, 0.7]}}, {"equation": "HfCl₄ → its products* (Hf–Cl parted)", "note": "No barrier was found on the path to its product. By r²SCAN+rVV10 at 150 °C its product mostly falls back, so its rate rests on the assumed further step, and would be higher if that is quicker.", "vibrations": "estimated", "log10_rate_per_site_per_second_if_it_were_the_only_reaction": {"r²SCAN+rVV10": [-5.5, -4.4, -3.7], "rev-vdW-DF2": [-4.4, -3.6, -3.0], "optB88-vdW": [-4.8, -3.9, -3.3], "spread": [1.1, 0.8, 0.7]}}]}}, "run_times": ["annealing of the layer with the learned potential PET-MAD and D3(BJ), 2 runs (136 to 148 atoms): 317 to 379 s each on 16 vCPUs (AMD EPYC).", "search for the precursor's poses on the layer with the learned potential PET-MAD and D3(BJ), 2 runs (141 to 153 atoms): 481 to 518 s each on 16 vCPUs (AMD EPYC).", "search for the precursor's reaction in the layer with the learned potential PET-MAD and D3(BJ), 2 runs (141 to 153 atoms): 2,268 to 3,729 s each on 16 vCPUs (AMD EPYC).", "r²SCAN+rVV10 relaxation of a molecule in the DFT code, with the learned potential PET-MAD choosing the steps (5 atoms): 25 s on 8 vCPUs (AMD EPYC).", "r²SCAN+rVV10 single point of a molecule in the DFT code, with a search for lower electronic states (5 atoms): 30 s on 8 vCPUs (AMD EPYC).", "r²SCAN+rVV10 relaxation, with the learned potential PET-MAD choosing the steps, 13 runs (136 to 153 atoms): 73 to 1,207 s each on 16 vCPUs (AMD EPYC, Intel Xeon).", "anneals by molecular dynamics, and relaxations with a learned potential, and not DFT, 6 runs (141 to 153 atoms): 70 to 195 s each on one shared H100.", "r²SCAN+rVV10 single point, with a search for lower electronic states, 9 runs (136 to 153 atoms): 1,081 to 5,203 s each on 16 vCPUs (AMD EPYC, Intel Xeon).", "r²SCAN+rVV10 search for a saddle in the DFT code, with the learned potential PET-MAD choosing the steps, 4 runs (141 to 153 atoms): 413 to 2,029 s each on 16 vCPUs (AMD EPYC).", "rev-vdW-DF2 single point, with a search for lower electronic states, 9 runs (136 to 153 atoms): 689 to 2,538 s each on 16 vCPUs (AMD EPYC, Intel Xeon).", "optB88-vdW single point, with a search for lower electronic states, 9 runs (136 to 153 atoms): 532 to 2,822 s each on 16 vCPUs (AMD EPYC, Intel Xeon).", "rev-vdW-DF2 single point of a molecule in the DFT code, with a search for lower electronic states (5 atoms): 24 s on 8 vCPUs (AMD EPYC).", "optB88-vdW single point of a molecule in the DFT code, with a search for lower electronic states (5 atoms): 24 s on 8 vCPUs (AMD EPYC)."]}